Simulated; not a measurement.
{"material": "amorphous Ge₁₄As₁₂Se₇₄", "family": "selector and phase-change alloys", "design": {"base": "Se", "second": "Ge", "second_percent": 14, "third": "As", "third_percent": 12, "fourth": null, "fourth_percent": 0}, "nominal_atomic_percent": {"As": 12.0, "Ge": 14.0, "Se": 74.0}, "method": "One cell of this glass, which learned potentials quenched from the melt and DFT then relaxed. One cell's values scatter about the glass's. The melts were cooled under a load, which was chosen to bring six trial glasses near their measured densities. So fast a quench leaves more disorder than a real glass has, and the composition may really crystallise or unmix. VASP then calculated the cells in r²SCAN+rVV10 at one k-point, without spin. A cell counts as relaxed if no force is over 0.15 eV/Å. A learned potential proposes how the ions follow a strain or a field, and directions in which it slides are pinned. That can leave one cell's modulus a fifth too high. The moduli are Voigt's averages, an upper bound. Neighbours are counted within 0.4 Å of the sum of their covalent radii but not across four-membered rings, and their means are over the atoms. The mean bond length averages each kind of bond's median. The formation energy is from the elements' crystals and molecules, whose runs had their own cutoff and k-meshes, with no correction. The electrons' responses are plain r²SCAN's. The spectrum is of independent electrons on a finer mesh, with the empty bands raised by HSE06's shift. Tauc's line is fitted where α is 100,000 to 400,000 per cm. The index is at 1550 nm, from that spectrum alone. The index leaves out the defects' absorption, below the Tauc gap or under 0.25 eV in r²SCAN. A nearly gapless cell's index can be a fifth from the others'.", "check_against_measurements": {"summary": "Against measurements on chalcogenide films and glasses, this method's mean error, and its root-mean-square error in a change, were: density 3% low and 4% (32 cases, and 1 with no value); Young's modulus 14% low and 20% (32 cases); index 7% high and 11% (18 cases); dielectric constant κ 4% high and 24% (8 cases, and 2 with no value); Tauc gap 22% low and 29% (27 cases). Over amorphous materials of all sorts, they were 1% high and 2% for 50 bond lengths, and 1% high and 13% for 53 coordination numbers. Between like materials the Tauc gap did no better than predicting no change. There were too few cases to judge dielectric constant κ. No formation energy or thermal conductivity was compared.", "properties": {"density": {"bar": "met", "least_change_taken_as_resolved": "10%"}, "Young's modulus": {"bar": "missed, with an error in a change of 20%, against a bar of 13% and 44% for predicting no change", "least_change_taken_as_resolved": "22%"}, "refractive index": {"bar": "missed, with an error in a change of 11%, against a bar of 3.5% and 22% for predicting no change", "least_change_taken_as_resolved": "13%"}, "mean bond length": {"bar": "missed, with an error in a change of 2.7% among films, against a bar of 2% and 22% for predicting no change", "least_change_taken_as_resolved": "4%"}, "mean coordination number": {"bar": "missed, with an error in a change of 13% (15% among films), against a bar of 10% and 69% for predicting no change", "least_change_taken_as_resolved": "17%"}}, "failed": {"Tauc gap, between like materials": "an error in a change of 29%, against a bar of 9% and 24% for predicting no change"}}, "atoms_in_the_cell": {"As": 12, "Ge": 14, "Se": 74}, "density_g_per_cm3": 4.238, "youngs_modulus_gpa": 11.211, "mean_coordination": 2.4, "mean_bond_length_angstrom": 2.391, "formation_energy_ev_per_atom": -0.079, "static_dielectric_constant": 8.054, "refractive_index": 2.531, "tauc_gap_ev": 1.713, "bulk_modulus_gpa": 9.261, "shear_modulus_gpa": 4.318, "electronic_dielectric_constant": 6.314, "hse06_gap_between_levels_at_gamma_ev": 1.964, "failures": [], "structure_from_the_learned_potential": {"cubic_cell_side_angstrom": 14.479, "positions_angstrom": {"As": [[8.816, 6.235, 10.684], [13.175, 11.596, 12.292], [6.302, 3.574, 12.371], [14.2, 8.644, 5.373], [11.24, 9.904, 4.56], [7.16, 1.28, 12.954], [0.656, 3.217, 5.511], [0.554, 3.73, 10.412], [6.654, 11.252, 0.324], [7.72, 12.324, 10.117], [6.223, 1.798, 4.842], [6.513, 6.879, 14.051]], "Ge": [[11.273, 7.116, 13.672], [0.056, 2.467, 1.972], [3.221, 8.285, 7.058], [10.009, 2.757, 6.933], [9.244, 9.568, 0.829], [13.475, 5.181, 1.011], [10.924, 1.297, 13.282], [14.262, 12.099, 9.398], [4.369, 13.374, 5.264], [3.029, 4.508, 7.828], [6.0, 9.955, 5.678], [9.079, 11.375, 6.835], [2.248, 13.436, 7.468], [9.848, 13.058, 0.738]], "Se": [[2.161, 12.097, 9.401], [3.012, 7.516, 0.565], [9.784, 7.291, 1.043], [11.552, 5.597, 8.766], [1.257, 5.375, 4.598], [10.108, 2.681, 11.499], [4.72, 10.047, 7.657], [5.726, 0.447, 11.17], [8.352, 10.374, 13.275], [6.195, 12.045, 4.566], [9.273, 1.075, 9.98], [13.496, 13.634, 10.998], [8.795, 10.183, 9.939], [13.556, 7.483, 1.69], [12.603, 3.679, 2.652], [4.412, 14.386, 7.429], [6.657, 3.388, 3.101], [4.655, 0.51, 3.555], [8.262, 0.435, 4.717], [10.517, 7.774, 11.565], [1.955, 5.063, 11.841], [13.629, 6.47, 4.388], [5.239, 6.717, 12.006], [11.001, 11.075, 1.407], [12.224, 9.058, 6.668], [10.549, 11.007, 8.641], [8.222, 9.239, 6.106], [5.107, 12.981, 12.359], [5.518, 1.188, 0.218], [3.969, 9.585, 0.089], [5.085, 8.33, 4.18], [10.903, 0.272, 2.001], [13.156, 8.477, 13.982], [4.083, 3.257, 9.57], [2.313, 8.519, 10.36], [7.378, 12.775, 7.736], [6.154, 5.057, 4.689], [4.367, 3.026, 13.685], [0.584, 11.487, 0.747], [13.343, 10.131, 10.352], [7.327, 9.778, 2.157], [10.498, 12.163, 5.1], [2.182, 1.982, 10.06], [13.504, 10.279, 3.741], [3.877, 10.962, 2.022], [7.928, 5.348, 6.157], [0.943, 7.171, 11.66], [5.588, 11.363, 10.71], [10.798, 0.91, 8.235], [4.849, 6.15, 1.169], [4.484, 6.368, 7.673], [0.922, 10.946, 12.955], [2.809, 8.588, 4.74], [14.273, 0.623, 0.476], [6.864, 7.693, 10.595], [10.323, 13.494, 12.921], [7.936, 3.587, 7.78], [1.14, 4.202, 0.763], [2.492, 12.716, 1.247], [11.635, 4.506, 6.715], [1.22, 8.611, 8.238], [7.73, 4.782, 13.906], [13.28, 1.82, 13.224], [9.629, 6.979, 8.532], [7.554, 13.307, 1.264], [1.045, 1.463, 3.812], [2.238, 12.372, 5.336], [12.121, 4.929, 13.545], [9.805, 1.97, 0.799], [3.016, 3.098, 5.914], [0.246, 0.275, 7.571], [13.542, 12.73, 7.206], [9.841, 2.15, 4.651], [0.745, 4.921, 8.345]]}}, "structure_relaxed_by_dft": {"cubic_cell_side_angstrom": 14.487, "positions_angstrom": {"As": [[8.861, 6.242, 10.658], [13.153, 11.49, 12.242], [6.481, 3.533, 12.269], [14.229, 8.715, 5.386], [11.242, 9.976, 4.583], [7.146, 1.202, 13.022], [0.635, 3.196, 5.601], [0.57, 3.668, 10.389], [6.617, 11.323, 0.336], [7.734, 12.287, 10.141], [6.166, 1.837, 4.774], [6.528, 6.84, 13.927]], "Ge": [[11.276, 7.121, 13.728], [14.481, 2.404, 2.051], [3.269, 8.238, 7.021], [9.992, 2.758, 6.999], [9.238, 9.612, 0.83], [13.449, 5.15, 1.077], [10.94, 1.318, 13.305], [14.282, 12.042, 9.356], [4.353, 13.404, 5.254], [3.08, 4.515, 7.837], [6.004, 9.972, 5.658], [9.044, 11.38, 6.828], [2.253, 13.468, 7.487], [9.843, 13.108, 0.782]], "Se": [[2.186, 12.124, 9.426], [3.072, 7.51, 0.492], [9.764, 7.334, 1.077], [11.614, 5.62, 8.778], [1.211, 5.363, 4.703], [10.113, 2.723, 11.529], [4.724, 10.035, 7.633], [5.739, 0.426, 11.154], [8.338, 10.457, 13.301], [6.195, 12.077, 4.569], [9.163, 1.153, 10.04], [13.389, 13.544, 10.944], [8.865, 10.169, 9.976], [13.528, 7.459, 1.754], [12.561, 3.649, 2.721], [4.401, 14.461, 7.405], [6.74, 3.394, 3.057], [4.661, 0.46, 3.475], [8.208, 0.443, 4.821], [10.522, 7.785, 11.617], [1.855, 5.043, 11.926], [13.601, 6.503, 4.455], [5.256, 6.554, 11.876], [11.017, 11.107, 1.399], [12.276, 9.2, 6.716], [10.559, 11.017, 8.61], [8.221, 9.236, 6.11], [5.14, 12.974, 12.372], [5.409, 1.348, 0.198], [3.967, 9.599, 0.026], [5.11, 8.355, 4.124], [10.828, 0.351, 2.06], [13.2, 8.441, 14.028], [4.113, 3.317, 9.616], [2.36, 8.462, 10.319], [7.318, 12.728, 7.757], [6.289, 5.091, 4.645], [4.414, 3.138, 13.436], [0.548, 11.456, 0.734], [13.386, 10.048, 10.289], [7.319, 9.824, 2.152], [10.45, 12.226, 5.095], [2.255, 1.967, 10.041], [13.496, 10.334, 3.738], [3.821, 10.958, 2.005], [8.061, 5.4, 6.115], [0.932, 7.161, 11.626], [5.594, 11.32, 10.736], [10.709, 0.9, 8.319], [4.905, 6.171, 1.125], [4.566, 6.357, 7.67], [0.915, 10.941, 12.946], [2.835, 8.514, 4.702], [14.219, 0.563, 0.525], [6.89, 7.69, 10.602], [10.36, 13.523, 12.963], [7.939, 3.692, 7.792], [1.094, 4.128, 0.836], [2.457, 12.719, 1.209], [11.668, 4.47, 6.75], [1.261, 8.596, 8.202], [7.801, 4.765, 13.916], [13.296, 1.79, 13.252], [9.721, 7.043, 8.544], [7.54, 13.37, 1.274], [0.983, 1.405, 3.899], [2.229, 12.373, 5.361], [12.087, 4.915, 13.61], [9.778, 2.021, 0.774], [3.02, 3.136, 5.887], [0.209, 0.255, 7.589], [13.581, 12.691, 7.161], [9.852, 2.1, 4.725], [0.804, 4.981, 8.393]]}}, "run_times": ["melt and quench on a learned NEP in LAMMPS, and an anneal on PET-MAD-S 1.6, 6 runs (100 atoms): 1,233 to 1,340 s each on 4 vCPUs (AMD EPYC).", "r²SCAN+rVV10 relaxation in VASP, 6 runs (100 atoms): 442 to 1,798 s each on 16 vCPUs (AMD EPYC).", "r²SCAN response to a field in VASP, 4 runs (100 atoms): 1,098 to 2,883 s each on 16 vCPUs (AMD EPYC, Intel Xeon).", "r²SCAN+rVV10 force constants in VASP, 4 runs (100 atoms): 440 to 1,002 s each on 16 vCPUs (AMD EPYC, Intel Xeon).", "r²SCAN+rVV10 elastic constants in VASP, 6 runs (100 atoms): 773 to 1,480 s each on 16 vCPUs (AMD EPYC, Intel Xeon).", "HSE06 levels in VASP, 4 runs (100 atoms): 213 to 289 s each on 16 vCPUs (AMD EPYC).", "r²SCAN optical spectrum in VASP, 4 runs (100 atoms): 428 to 770 s each on 16 vCPUs (AMD EPYC, Intel Xeon)."]}